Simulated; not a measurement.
{"material": "amorphous SiO₂/largely crystalline HfO₂ with an oxide layer of 75% Tc and 25% Ba", "family": "dipole layers between amorphous silica and largely crystalline hafnia", "design": {"dopant": "Tc", "codopant": "Ba", "share": 25}, "added_cations_1e14_per_cm2": {"Ba": 1.81, "Tc": 5.44}, "method": "Learned potentials made this structure. NEP89 quenched the two films, and PET-MAD relaxed them, and then, with every mass set to 25 u, melted the middle of the stack at 5000 K, held it at 3200 K for 4.5 ps, cooled it to 1400 K in 9 ps and then to 100 K, and relaxed it. r²SCAN at 500 eV (PAW, Γ point, dipole correction) then relaxed it for up to 12 steps, towards 0.12 eV/Å. Atoms tagged 0 stayed where the potentials put them, and those tagged 2 moved as one body. The undoped stacks' and crystalline oxides' values were calculated beforehand in the DFT code, with the same PAW files. A threshold shift is the vacuum step of a blank, which is the same stack with a layer of HfO₂, less this stack's. In trials with Tc alone, no chain of bonds joined the silica to the hafnia in 8 of 11 cells. The shift of such a cell is that of two separate faces with the oxide between them, and not of a bonded gate stack.", "check_against_measurements": "This method missed its check: for six elements, differences between mean shifts were 0.32 V off, where 0.25 was allowed and predicting no change gives 0.44. That supports a large change's direction, and not its size. The other quantities are unchecked. No measured shift was compared for Ba. No measured shift was compared for Tc.", "limits": "There is no silicon channel, gate metal or fixed charge, and the layer was put at the interface by hand. The potentials have no explicit long-range electrostatics. PET-MAD's energies favour large dipoles more than r²SCAN's do, so it probably exaggerates differences between layers. The slab's free faces can set its gap. The melt's height is fixed by an assumed volume for each oxide, which the added thickness mostly repeats.", "note": "This is one small glass. Its step scatters from glass to glass by 0.6 to 1.2 V, depending on the layer, so only the mean of many is a prediction. A state's shares are as the DFT code divides it among the atoms, and another division would give other shares.", "zero_of_the_shifts": "The blank only adds HfO₂ to HfO₂, which should shift nothing, yet its vacuum step lies 0.26 ± 0.05 V from that of the stack with no layer, for an unknown cause. So the zero of these shifts is unsure by about that much, and those from the blank were mostly more negative than the measured ones.", "left_out_of_the_mean_because": "the gap was under 0.2 eV", "r2SCAN": {"vacuum_step_hafnia_less_silica_eV": 0.135, "slab_gap_eV": 0.024, "highest_filled_state_shares": {"Si": 0.0, "O": 0.96, "Hf": 0.04, "Tc": 0.0, "Ba": 0.0}, "lowest_empty_state_shares": {"Si": 0.01, "O": 0.46, "Hf": 0.0, "Tc": 0.53, "Ba": 0.0}, "threshold_shift_V": -1.918, "largest_force_left_eV_per_angstrom": 0.282, "dopants": {"Ba": {"effective_coordination_number": 5.44, "oxygen_bond_angstrom": 2.726, "share_of_its_oxygens_on_Si": 0.38, "share_of_its_oxygens_on_Hf": 0.31}, "Tc": {"effective_coordination_number": 3.83, "oxygen_bond_angstrom": 1.721, "share_of_its_oxygens_on_Si": 0.12, "share_of_its_oxygens_on_Hf": 0.38}}, "Si_O_Si_bridges": 44, "oxygens_on_one_Si": 8, "O_O_bonds": 0}, "structure_from_the_learned_potentials": {"cell_angstrom": [10.5, 10.5, 32.0], "elements": "Si Si Si O O Si O Si O O O O O Si O Si O Si O O O Si O O Si O O O O O Si Si Si O Si Si O Si O O O O Si O Si O O O O O Si Si O O O Si Si O O O Si O O Si O O O O O O O O O O Hf O Hf Hf Hf O O Hf O O O O O O Hf Hf O Hf Hf O O Hf Hf O O Hf Hf Hf O O O Hf O Hf O Hf Hf O O O O O Hf O O Hf O O O O O O O O O O Hf O O O O O Hf O O Hf O O O Hf O O O O O O O O O O Tc O Tc O O Tc Ba O O Tc O O O O Tc O Tc O O Ba O", "tags": "0111111110000101010111011111001000110011111001111100000000010000100101112111222211211221122121221212212121112212111211221111212112112221212222211111111111111111111111111111111", "positions_angstrom": [[6.223, 4.49, 6.695], [6.233, 4.168, 9.848], [8.685, 2.505, 10.803], [3.427, 3.118, 12.91], [8.78, 6.727, 12.92], [1.47, 5.818, 10.657], [1.043, 5.069, 9.31], [9.368, 7.061, 11.44], [3.001, 0.5, 15.065], [4.187, 0.811, 6.044], [7.568, 8.087, 6.146], [6.368, 3.982, 8.222], [7.666, 4.291, 5.947], [5.002, 5.677, 14.276], [9.73, 7.758, 7.627], [5.002, 3.254, 12.391], [4.166, 2.169, 8.238], [5.521, 0.463, 11.74], [9.373, 4.705, 7.881], [5.688, 1.803, 12.647], [7.154, 6.774, 17.694], [5.597, 6.226, 17.404], [4.89, 8.663, 6.499], [1.058, 4.223, 13.529], [5.878, 8.358, 12.751], [5.946, 5.739, 9.995], [8.308, 6.841, 10.262], [6.886, 0.006, 10.976], [3.679, 10.112, 8.338], [10.27, 10.38, 7.354], [7.492, 0.185, 9.451], [9.988, 9.17, 8.368], [6.169, 7.696, 6.955], [6.127, 0.39, 8.519], [6.726, 7.121, 9.972], [2.589, 4.516, 13.089], [9.416, 6.224, 5.597], [9.2, 7.764, 6.092], [10.001, 3.342, 10.308], [2.555, 5.079, 11.574], [5.62, 4.467, 13.326], [1.816, 9.942, 11.436], [1.218, 8.784, 10.585], [8.571, 9.499, 9.045], [10.389, 3.931, 8.894], [6.154, 7.927, 11.241], [8.344, 1.546, 9.506], [7.522, 3.673, 10.694], [10.19, 8.41, 11.21], [5.956, 5.008, 21.243], [9.216, 4.729, 6.251], [3.746, 9.859, 6.717], [6.428, 7.874, 8.578], [5.076, 3.48, 6.089], [2.205, 9.547, 6.177], [0.645, 10.102, 6.021], [0.906, 2.618, 6.352], [0.977, 9.071, 8.988], [0.717, 1.18, 5.549], [5.026, 3.541, 10.781], [3.995, 2.358, 6.618], [5.842, 6.102, 6.656], [2.51, 2.918, 6.226], [4.596, 0.791, 9.0], [4.426, 0.809, 10.595], [0.59, 2.769, 7.972], [10.373, 3.712, 5.675], [1.984, 7.328, 10.55], [10.183, 8.895, 5.326], [5.336, 7.15, 13.645], [5.023, 9.734, 12.688], [3.38, 5.476, 14.127], [9.703, 4.54, 24.852], [10.267, 8.974, 21.8], [4.484, 0.462, 19.757], [7.683, 2.818, 22.451], [0.954, 0.406, 25.145], [6.203, 8.314, 26.242], [2.699, 3.067, 26.244], [6.203, 9.788, 24.852], [0.955, 9.422, 19.352], [9.684, 1.92, 22.418], [6.202, 1.815, 24.659], [0.594, 9.494, 16.57], [2.712, 3.977, 21.208], [4.451, 1.771, 26.617], [0.952, 1.776, 26.617], [0.931, 3.052, 22.715], [7.837, 4.594, 21.524], [9.702, 3.069, 26.244], [2.704, 9.79, 24.858], [8.201, 9.822, 21.083], [6.199, 3.066, 26.244], [4.875, 2.476, 19.427], [0.952, 7.024, 26.618], [9.706, 8.318, 26.246], [4.486, 4.233, 20.291], [2.703, 1.818, 24.659], [2.651, 1.12, 20.802], [4.452, 0.404, 25.144], [4.45, 5.652, 25.137], [1.651, 9.842, 21.334], [6.206, 7.064, 24.655], [5.369, 9.786, 15.793], [7.948, 1.771, 26.615], [9.748, 7.174, 22.512], [7.991, 0.319, 22.945], [2.809, 2.175, 22.51], [7.953, 7.021, 26.611], [0.952, 5.657, 25.141], [6.093, 1.496, 22.577], [0.948, 4.218, 26.67], [10.031, 7.32, 18.048], [5.82, 0.128, 18.237], [4.125, 6.206, 22.904], [4.451, 4.212, 26.665], [0.812, 4.606, 21.35], [7.846, 8.974, 19.108], [9.708, 1.82, 24.66], [2.703, 8.316, 26.244], [3.536, 9.302, 20.394], [4.925, 7.697, 17.532], [2.483, 8.269, 22.367], [10.049, 6.205, 20.715], [7.951, 4.213, 26.666], [5.434, 8.198, 21.789], [9.705, 9.79, 24.857], [4.74, 2.87, 22.046], [5.144, 5.01, 18.346], [6.202, 4.538, 24.852], [8.516, 6.899, 19.4], [3.662, 6.451, 20.307], [4.454, 7.019, 26.611], [2.701, 7.067, 24.657], [9.713, 7.07, 24.658], [7.31, 8.886, 13.411], [7.951, 5.652, 25.139], [1.105, 0.567, 22.898], [2.699, 4.54, 24.855], [7.952, 0.402, 25.144], [4.454, 9.461, 26.669], [7.951, 9.462, 26.67], [0.955, 9.466, 26.674], [6.517, 8.915, 17.58], [8.254, 5.79, 23.015], [6.272, 0.32, 20.895], [5.503, 5.654, 15.814], [7.952, 5.032, 19.529], [9.583, 3.124, 17.512], [0.448, 6.775, 14.559], [8.068, 9.098, 16.146], [4.91, 2.036, 16.23], [0.933, 4.896, 16.415], [9.063, 1.809, 12.154], [0.859, 8.48, 17.886], [2.256, 7.606, 17.625], [8.227, 9.887, 14.599], [1.028, 4.439, 19.166], [9.086, 4.677, 14.63], [4.179, 0.496, 16.281], [0.991, 1.218, 12.862], [9.496, 0.775, 20.79], [0.787, 5.868, 22.93], [0.7, 3.72, 17.606], [1.779, 2.453, 17.304], [8.109, 7.745, 21.249], [9.629, 3.533, 21.132], [4.322, 0.623, 23.072], [10.147, 5.584, 13.716], [9.855, 9.867, 14.158], [3.941, 7.435, 21.718], [3.334, 0.216, 17.783], [0.047, 5.851, 11.595], [6.922, 3.001, 17.889], [7.705, 0.964, 14.783]]}, "structure_after_r2SCAN": {"cell_angstrom": [10.5, 10.5, 32.0], "elements": "Si Si Si O O Si O Si O O O O O Si O Si O Si O O O Si O O Si O O O O O Si Si Si O Si Si O Si O O O O Si O Si O O O O O Si Si O O O Si Si O O O Si O O Si O O O O O O O O O O Hf O Hf Hf Hf O O Hf O O O O O O Hf Hf O Hf Hf O O Hf Hf O O Hf Hf Hf O O O Hf O Hf O Hf Hf O O O O O Hf O O Hf O O O O O O O O O O Hf O O O O O Hf O O Hf O O O Hf O O O O O O O O O O Tc O Tc O O Tc Ba O O Tc O O O O Tc O Tc O O Ba O", "tags": "0111111110000101010111011111001000110011111001111100000000010000100101112111222211211221122121221212212121112212111211221111212112112221212222211111111111111111111111111111111", "positions_angstrom": [[6.223, 4.49, 6.695], [6.236, 4.136, 9.836], [8.698, 2.505, 10.826], [3.365, 2.97, 12.747], [8.807, 6.656, 12.912], [1.464, 5.812, 10.583], [1.038, 5.086, 9.229], [9.357, 7.057, 11.426], [3.084, -0.407, 14.797], [4.187, 0.811, 6.044], [7.568, 8.087, 6.146], [6.368, 3.982, 8.222], [7.666, 4.291, 5.947], [4.86, 5.544, 14.105], [9.73, 7.758, 7.627], [4.946, 3.145, 12.259], [4.166, 2.169, 8.238], [5.51, 0.398, 11.718], [9.373, 4.705, 7.881], [5.69, 1.748, 12.6], [7.134, 6.169, 17.368], [5.546, 5.687, 17.225], [4.89, 8.663, 6.499], [0.981, 4.034, 13.346], [5.733, 8.274, 12.7], [5.921, 5.698, 10.008], [8.239, 6.866, 10.304], [6.884, -0.047, 10.971], [3.679, 10.112, 8.338], [10.27, 10.38, 7.354], [7.491, 0.178, 9.454], [9.988, 9.17, 8.368], [6.169, 7.696, 6.955], [6.127, 0.39, 8.519], [6.659, 7.102, 9.971], [2.521, 4.355, 12.929], [9.416, 6.224, 5.597], [9.2, 7.764, 6.092], [9.989, 3.37, 10.308], [2.52, 4.988, 11.45], [5.516, 4.406, 13.117], [1.813, 9.925, 11.46], [1.221, 8.784, 10.588], [8.571, 9.499, 9.045], [10.389, 3.931, 8.894], [5.98, 7.919, 11.166], [8.341, 1.538, 9.539], [7.517, 3.661, 10.706], [10.185, 8.394, 11.195], [5.827, 4.189, 20.83], [9.216, 4.729, 6.251], [3.746, 9.859, 6.717], [6.428, 7.874, 8.578], [5.076, 3.48, 6.089], [2.205, 9.547, 6.177], [0.645, 10.102, 6.021], [0.906, 2.618, 6.352], [0.977, 9.071, 8.988], [0.717, 1.18, 5.549], [5.011, 3.421, 10.654], [3.995, 2.358, 6.618], [5.842, 6.102, 6.656], [2.51, 2.918, 6.226], [4.596, 0.791, 9.0], [4.412, 0.755, 10.586], [0.59, 2.769, 7.972], [10.373, 3.712, 5.675], [1.98, 7.32, 10.538], [10.183, 8.895, 5.326], [5.161, 7.035, 13.516], [4.977, 9.7, 12.677], [3.243, 5.32, 13.992], [9.601, 3.765, 24.451], [10.117, 8.226, 21.442], [4.345, -0.19, 19.472], [7.565, 2.05, 22.042], [0.852, -0.37, 24.744], [6.101, 7.538, 25.841], [2.597, 2.291, 25.843], [6.101, 9.012, 24.452], [0.793, 8.704, 18.944], [9.583, 1.195, 22.041], [6.101, 1.039, 24.258], [0.599, 8.878, 16.155], [2.638, 3.267, 20.935], [4.349, 0.995, 26.216], [0.851, 1.0, 26.216], [0.823, 2.288, 22.322], [7.701, 3.832, 21.134], [9.601, 2.293, 25.844], [2.602, 9.015, 24.458], [8.188, 9.053, 20.743], [6.098, 2.29, 25.843], [4.617, 1.798, 18.897], [0.851, 6.248, 26.217], [9.604, 7.542, 25.845], [4.323, 3.503, 19.882], [2.601, 1.042, 24.258], [2.476, 0.409, 20.409], [4.351, -0.372, 24.743], [4.349, 4.876, 24.737], [1.504, 9.112, 20.927], [6.104, 6.288, 24.254], [5.535, 9.094, 15.508], [7.847, 0.995, 26.214], [9.684, 6.38, 22.114], [7.89, -0.446, 22.561], [2.703, 1.408, 22.13], [7.852, 6.245, 26.21], [0.85, 4.881, 24.74], [6.008, 0.696, 22.181], [0.847, 3.442, 26.27], [9.972, 6.665, 17.536], [5.688, -0.479, 17.86], [4.018, 5.479, 22.486], [4.349, 3.436, 26.264], [0.73, 3.833, 20.954], [7.914, 8.354, 18.769], [9.607, 1.044, 24.26], [2.602, 7.54, 25.843], [3.366, 8.617, 20.0], [4.912, 7.146, 17.556], [2.283, 7.471, 21.905], [10.134, 5.52, 20.244], [7.849, 3.437, 26.266], [5.284, 7.476, 21.331], [9.603, 9.014, 24.456], [4.65, 1.98, 21.48], [5.101, 4.374, 18.01], [6.1, 3.762, 24.451], [8.543, 6.177, 19.022], [3.501, 5.694, 19.889], [4.352, 6.243, 26.21], [2.6, 6.292, 24.256], [9.612, 6.294, 24.257], [7.237, 8.698, 13.289], [7.85, 4.877, 24.739], [1.014, -0.195, 22.524], [2.598, 3.764, 24.455], [7.851, -0.374, 24.743], [4.353, 8.685, 26.268], [7.85, 8.686, 26.269], [0.853, 8.69, 26.273], [6.511, 8.316, 17.362], [8.172, 5.024, 22.6], [6.179, -0.42, 20.476], [5.381, 5.372, 15.591], [7.923, 4.34, 19.152], [9.437, 2.297, 17.051], [0.392, 6.394, 14.566], [8.194, 8.631, 15.983], [4.819, 1.326, 15.902], [0.643, 4.329, 16.24], [9.1, 1.844, 12.185], [0.805, 7.815, 17.446], [2.216, 6.95, 17.234], [8.11, 9.606, 14.568], [1.065, 3.205, 18.743], [8.972, 4.407, 14.391], [4.228, -0.258, 16.037], [0.999, 1.059, 13.1], [9.465, 0.027, 20.434], [0.679, 5.061, 22.549], [0.555, 2.882, 17.107], [1.548, 1.752, 16.285], [8.044, 6.938, 20.834], [9.516, 2.816, 20.755], [4.215, -0.151, 22.671], [10.066, 5.348, 13.573], [9.677, 9.754, 13.986], [3.798, 6.694, 21.289], [3.251, -0.466, 17.469], [0.03, 5.839, 11.506], [6.78, 2.313, 17.577], [7.531, 0.631, 14.944]]}, "run_times": ["melt and quench of 2 cells with the learned potential PET-MAD, 64 runs (175 atoms): 2,248 to 10,662 s each on 4 vCPUs (AMD EPYC, Intel Xeon).", "r²SCAN relaxation, 127 runs (175 atoms): 218 to 2,602 s each on 16 vCPUs (AMD EPYC, Intel Xeon).", "HSE06 single point, 2 runs (175 atoms): 895 to 1,028 s each on 16 vCPUs (AMD EPYC)."]}